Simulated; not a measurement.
{"property": "formation energy and charge levels of a defect in a 2D semiconductor or insulator", "host": "monolayer WS₂ (2H)", "formula": "WS2", "defect": "Sc on a site of W beside an adatom of H", "symbol": "Sc_W–H_ad", "series": ["Atoms on a site of W, beside an adatom of H, in monolayer WS₂, with what is put in changing", "Monolayers with Sc on the site of a cation beside H as an adatom, with the host changing"], "method": "Plane-wave PAW DFT in our DFT code, on a free-standing monolayer that repeats only in its plane, with no symmetry and no vibrations. r²SCAN+rVV10 made 104 rough relaxations in a cell of 48 sites at one k-point, from different sites, remade bonds, random moves and net spins, and from the lowest neutral shapes among 120 relaxations in a learned potential. The search had no starts from the learned potential PET-MAD. In 3,051 other cases its starts gave a neutral form over 0.1 eV (4% of a typical gap) below the other first starts' in 1.0%, and such a form of another defect in 2.4%. That test covered only neutral states. r²SCAN+rVV10 relaxed the lowest few at each charge in the main cell of 108 sites at Γ, and HSE06, which has no dispersion here, relaxed the lowest few of those, and each charge's shape at the next. r²SCAN+rVV10 also tried HSE06's lowest. rev-vdW-DF2 relaxed only r²SCAN+rVV10's lowest, or failing that HSE06's. Each of these three functionals has its own lattice, which is held. Forces were brought under 0.025 eV/Å. The charges from −2 to +2 were tried. The screened hybrid is a single point on HSE06's structure. It is r²SCAN with a share of exact exchange that follows the sheet's calculated screening, from 7% at short range to 100% at long range. Spin–orbit coupling is only in the values that name it, which are single points with any moment along the normal. Each listed charge's lowest state in the main cell was tested by our DFT code's search for lower electronic states. A charged cell is corrected to a lone defect by our own form of the dielectric-slab correction (after Komsa and others, Phys. Rev. X 4, 031044), with r²SCAN+rVV10's static polarisabilities and the far atoms' potentials.", "lab_check_and_known_error": "This kind missed its lab check for levels, sites and ionisation energies, and passed it for the type of doping. The levels were measured by tunnelling in Mo and W dichalcogenides on substrates, while these sheets are free, and are themselves uncertain by 0.1 to 0.35 eV. With spin–orbit shifts added, HSE06's one-electron levels missed 21 measured depths by 0.30 eV on average (14% of the gap, against a mark of 10%), mostly by being shallower, and ordered 87% of clearly different pairs rightly. Its charge transition levels missed 12 by 0.29 eV (15%), the screened hybrid's by 0.27 (14%), and both ordered only 55% rightly. HSE06 had the measured type of doping in 24 of 26 cases, and the site, shape or spin in 10 of 14, some of them measured on thicker crystals, and two hosts' ionisation energies missed by 3% on average. Before doubtful measurements were set aside those were 25 of 29, 10 of 15 and, for three hosts, 6%. No formation energy was checked against a measurement. In r²SCAN+rVV10, and mostly in Mo and W dichalcogenides, a cell about twice as large moved formation energies and levels by 0.02 eV on average (under 1% of the mean energy or gap), though a shallow carrier's can move by 0.2. In that functional VASP repeated 49 formation energies to 0.02 eV on average (0.7% of their mean size), and 99 levels to under 0.01 eV (0.3% of the gap). In 59 cases from across this kind, a search with three times the starts found an HSE06 state that was over 0.1 eV lower (4% of a typical gap) at 10 of 195 charges, by up to 0.85 eV, though at none in a Mo or W dichalcogenide.", "definitions": "A defect counts as named while its guests stay near their sites and no other atom leaves its own by most of a bond. Other defects of the same atoms, such as swaps, weren't searched in full. Charge transition levels are thermodynamic, between the lowest shapes and spins found at each charge, and include the weakly screened energy of charging a sheet in vacuum. Of the band gaps, only the screened hybrid's and G₀W₀'s have that energy too, so a level just beyond another method's edge (a negative depth) can be inside a free sheet's gap. The screened hybrid's depths can be a few tenths of an eV too large, as its gap is mostly wider than G₀W₀'s and lacks spin–orbit coupling. A substrate or a dielectric would narrow the gap, and make donors and acceptors shallower. A carrier spreads over the cell if its mean weight on the outer half of the atoms is over 60% of that on all. A charge that is only such a carrier isn't counted, and a method that doesn't hold a charge has no value for its levels. A defect that is positive at mid-gap acts as a donor, and one that is negative as an acceptor, while a neutral one may still be a deep trap. There two charges are given where a level lies within 0.1 eV, and a neutral defect's spread carrier counts as given up. The screening length is 2π times the in-plane polarisability. One-electron levels are Kohn–Sham eigenvalues above that method's valence band, aligned by the far atoms with no charge correction. They're among the ten bands on either side of the last filled one, less those that spread over the cell. Without spin or spin–orbit coupling each holds two electrons. HSE06's solid reservoirs have r²SCAN+rVV10's cells, which are scaled to its own minimum unless they hold layers, chains or molecules. In a limit that is rich in one of the host's elements, the monolayer sets the other's, and no further compound is considered. A method in which the monolayer is unstable against its elements has no such limits. Heights count from the bent sheet, and nearest atoms are in Å from the defect's middle, with z along the normal. Moments are Hirshfeld's. A small v is a vacancy.", "notes": ["In HSE06 and r²SCAN+rVV10 neutral Sc_W–H_ad is metastable, since the same atoms are lower as another defect, which is described at the end. No barrier between them was calculated, and no other neutral value is of that form.", "Sc_W–H_ad(+1) has another spin within 0.05 eV in HSE06, so its spin is undecided.", "Sc_W–H_ad(0) has another spin within 0.05 eV in HSE06, so its spin is undecided.", "Sc_W–H_ad(0) has opposed moments in HSE06, which favours them, so it may be a broken-symmetry stand-in for the true spin state. Its largest moment is 0.3 μB there, and 0.2 in r²SCAN+rVV10.", "In HSE06 the level to the charge +2 lies well inside the valence band, and isn't listed.", "In HSE06 the charge +1 is stable over less than 0.15 eV, which is within the method's error."], "host_values": {"lattice_constants_Å": {"HSE06": [3.159], "r²SCAN+rVV10": [3.17], "rev-vdW-DF2": [3.173]}, "bonds_in_HSE06_Å": {"W–S": [2.4]}, "band_gap_eV": {"HSE06": 2.36, "screened hybrid": 2.93, "r²SCAN+rVV10": 1.97, "rev-vdW-DF2": 1.86, "r²SCAN+rVV10 with spin–orbit coupling": 1.71, "G₀W₀ from r²SCAN, on HSE06's structure": 2.7}, "valence_band_from_the_vacuum_eV": {"HSE06": -6.11, "screened hybrid": -6.43, "r²SCAN+rVV10": -5.95, "rev-vdW-DF2": -5.93, "r²SCAN+rVV10 with spin–orbit coupling": -5.72}, "static_screening_length_in_r²SCAN+rVV10_Å": 37.7, "formation_energy_eV_per_formula_unit": {"HSE06": -2.74, "r²SCAN+rVV10": -2.55, "rev-vdW-DF2": -2.49}}, "formation_energy_when_neutral_eV": {"caution": "Some of these results are doubtful; see the notes after them.", "from hcp Sc, H₂ gas and bcc W": {"HSE06": 0.63, "r²SCAN+rVV10": 0.27, "rev-vdW-DF2": 0.49}, "on the two limits": "They are lower bounds, since a guest's own compounds with the host's elements may form first, which can raise them by several eV.", "W-rich, with Sc from hcp Sc and H from H₂ gas": {"HSE06": 0.63, "r²SCAN+rVV10": 0.27, "rev-vdW-DF2": 0.49}, "S-rich, with Sc from hcp Sc and H from H₂ gas": {"HSE06": -2.11, "r²SCAN+rVV10": -2.28, "rev-vdW-DF2": -2.0}, "notes_on_the_results": {"caution": ["At the charge 0 the same atoms were 0.4 eV lower as another defect, in HSE06, which isn't counted."]}}, "energy_to_part_it_into_its_two_neutral_defects_eV": {"HSE06": 1.69, "r²SCAN+rVV10": 1.6, "rev-vdW-DF2": 1.58}, "charge_with_the_Fermi_level_at_mid_gap": {"HSE06": "-1", "screened hybrid": "-1", "r²SCAN+rVV10": "0 or -1", "rev-vdW-DF2": "0 or -1"}, "charges_stable_within_the_gap": {"HSE06": [1, 0, -1, -2], "screened hybrid": [1, 0, -1, -2]}, "charge_transition_levels": [{"transition": "(+1/0)", "caution": "Some of these results are doubtful; see the notes after them.", "from_the_vacuum_eV": {"HSE06": -6.04, "screened hybrid": -6.05, "r²SCAN+rVV10": -6.05, "rev-vdW-DF2": -6.1, "r²SCAN+rVV10 with spin–orbit coupling": -5.93}, "above_the_valence_band_eV": {"HSE06": 0.07, "screened hybrid": 0.38, "r²SCAN+rVV10": -0.1, "rev-vdW-DF2": -0.18, "r²SCAN+rVV10 with spin–orbit coupling": -0.2}, "below_the_conduction_band_eV": {"HSE06": 2.29, "screened hybrid": 2.55, "r²SCAN+rVV10": 2.07, "rev-vdW-DF2": 2.04, "r²SCAN+rVV10 with spin–orbit coupling": 1.91}, "notes_on_the_results": {"caution": ["At the charge +1 the same atoms were 0.4 eV lower as another defect, in r²SCAN+rVV10's rough search, which isn't counted. At the charge 0 the same atoms were 0.4 eV lower as another defect, in HSE06, which isn't counted."]}}, {"transition": "(0/-1)", "caution": "Some of these results are doubtful; see the notes after them.", "from_the_vacuum_eV": {"HSE06": -5.08, "screened hybrid": -5.1, "r²SCAN+rVV10": -5.06, "rev-vdW-DF2": -5.09, "r²SCAN+rVV10 with spin–orbit coupling": -5.04}, "above_the_valence_band_eV": {"HSE06": 1.03, "screened hybrid": 1.33, "r²SCAN+rVV10": 0.89, "rev-vdW-DF2": 0.84, "r²SCAN+rVV10 with spin–orbit coupling": 0.69}, "below_the_conduction_band_eV": {"HSE06": 1.33, "screened hybrid": 1.6, "r²SCAN+rVV10": 1.08, "rev-vdW-DF2": 1.03, "r²SCAN+rVV10 with spin–orbit coupling": 1.02}, "notes_on_the_results": {"caution": ["At the charge 0 the same atoms were 0.4 eV lower as another defect, in HSE06, which isn't counted. At the charge -1 the same atoms were 0.4 eV lower as another defect, in r²SCAN+rVV10's rough search, which isn't counted."]}}, {"transition": "(-1/-2)", "caution": "Some of these results are doubtful; see the notes after them.", "from_the_vacuum_eV": {"HSE06": -4.03, "screened hybrid": -4.04, "r²SCAN+rVV10": -4.01, "rev-vdW-DF2": -4.11, "r²SCAN+rVV10 with spin–orbit coupling": -4.0}, "above_the_valence_band_eV": {"HSE06": 2.08, "screened hybrid": 2.39, "r²SCAN+rVV10": 1.94, "rev-vdW-DF2": 1.82, "r²SCAN+rVV10 with spin–orbit coupling": 1.73}, "below_the_conduction_band_eV": {"HSE06": 0.28, "screened hybrid": 0.54, "r²SCAN+rVV10": 0.03, "rev-vdW-DF2": 0.05, "r²SCAN+rVV10 with spin–orbit coupling": -0.02}, "notes_on_the_results": {"caution": ["At the charge -1 the same atoms were 0.4 eV lower as another defect, in r²SCAN+rVV10's rough search, which isn't counted. At the charge -2 the same atoms were 0.3 eV lower as another defect, in r²SCAN+rVV10's rough search, which isn't counted."]}}], "agreement_of_the_methods": "HSE06, r²SCAN+rVV10 and rev-vdW-DF2 agree on the sign of the formation energy from the elements, and span 0.36 eV, or 57% of the largest. HSE06, screened hybrid, r²SCAN+rVV10 and rev-vdW-DF2 agree on its charge at mid-gap, though a level lies close to there. From the vacuum, the 4 functionals' (+1/0) levels span 0.06 eV, or 3% of HSE06's gap. From the vacuum, the 4 functionals' (0/-1) levels span 0.04 eV, or 2% of HSE06's gap. From the vacuum, the 4 functionals' (-1/-2) levels span 0.10 eV, or 4% of HSE06's gap.", "states": [{"charge": 1, "method": "HSE06", "net_spin_μB": 1, "structure": "One Sc lies 0.07 Å sideways from a site of W, with 6 S at 2.48 (×5) and 2.54 Å and 6 W at 3.18 (×2), 3.24 (×2) and 3.36 (×2) Å. One H lies 1.23 Å beyond the sheet's outer plane of atoms, leaning from its nearest atom, with 1 S at 1.35 Å. The Sc and the H are 3.72 Å apart.", "largest_moments_μB": ["W 0.29", "W 0.29", "W -0.24", "W -0.24", "W 0.24", "W 0.24", "S 0.08"], "Bader_charges_e": ["Sc +1.72", "H +0.09"], "one_electron_levels_in_the_gap_eV": {"HSE06": ["0.79: up, empty, 53% on W, 36% on S, 10% on Sc", "0.62: down, empty, 59% on W, 33% on S, 7% on Sc", "0.86: down, empty, 50% on W, 40% on S, 9% on Sc"], "r²SCAN+rVV10 with spin–orbit coupling": ["0.17: empty", "0.25: empty", "0.31: empty"]}, "charge_correction_eV": 0.81, "nearest_atoms": ["Sc 1.05 0.61 -0.03", "H -1.05 -0.61 2.79", "S -0.69 -0.40 1.51", "S -0.69 -0.40 -1.47", "S 0.99 2.54 -1.58", "S 2.70 -0.41 -1.58", "S 0.99 2.53 1.55", "S 2.69 -0.41 1.55", "S -2.23 -3.13 1.59", "S -3.83 -0.36 1.59", "W 4.24 0.54 -0.01", "W 2.58 3.40 -0.01", "W -0.60 3.40 0.00", "W 2.65 -2.22 0.00", "W -0.67 -2.28 0.01", "W -2.30 0.56 0.01", "S 1.00 -3.09 1.55", "S -2.17 2.42 1.55"], "next_states_found": [{"higher_by_eV": {"HSE06": 0.04}, "net_spin_μB": 3, "structure": "One Sc lies 0.09 Å sideways from a site of W, with 6 S at 2.49 (×4), 2.50 and 2.53 Å and 6 W at 3.18 (×2), 3.25 (×2) and 3.37 (×2) Å. One H lies 1.23 Å beyond the sheet's outer plane of atoms, leaning from its nearest atom, with 1 S at 1.35 Å. The Sc and the H are 3.72 Å apart."}, {"higher_by_eV": {"HSE06": 0.19}, "net_spin_μB": 1, "structure": "One Sc lies 0.09 Å along the normal from a site of W, with 1 H at 2.21 Å, 6 S at 2.43, 2.47 (×2), 2.52 (×2) and 2.81 Å and 6 W at 3.24 (×4) and 3.27 (×2) Å. One H lies 1.97 Å along the normal and 0.77 Å sideways from a site of W, with 1 S at 1.37 Å and 1 Sc at 2.21 Å. The Sc and the H are 2.21 Å apart."}]}, {"charge": 0, "method": "HSE06", "net_spin_μB": 0, "structure": "One Sc lies 0.07 Å sideways from a site of W, with 6 S at 2.46 (×2), 2.49 (×2), 2.51 and 2.53 Å and 6 W at 3.19 (×2), 3.21, 3.27, 3.30 and 3.34 Å. One H lies 1.21 Å beyond the sheet's outer plane of atoms, leaning from its nearest atom, with 1 S at 1.35 Å. The Sc and the H are 3.74 Å apart.", "largest_moments_μB": ["W -0.29", "W 0.25", "W 0.22", "W -0.18", "S 0.06"], "Bader_charges_e": ["Sc +1.70", "H +0.07"], "one_electron_levels_in_the_gap_eV": {"HSE06": ["0.10: up, filled, 62% on W, 34% on S", "0.21: up, filled, 62% on W, 32% on S, 6% on Sc", "0.96: up, empty, 52% on W, 38% on S, 10% on Sc", "0.25: down, filled, 59% on W, 34% on S, 7% on Sc", "0.87: down, empty, 51% on W, 40% on S, 9% on Sc"], "r²SCAN+rVV10 with spin–orbit coupling": ["0.11: filled", "0.16: filled", "0.31: empty", "0.37: empty"]}, "nearest_atoms": ["Sc 1.08 0.60 -0.04", "H -1.08 -0.60 2.77", "S -0.65 -0.38 1.51", "S -0.67 -0.37 -1.49", "S 2.73 -0.39 -1.58", "S 2.71 -0.38 1.56", "S 1.02 2.55 1.54", "S 1.02 2.56 -1.58", "S -3.79 -0.34 1.58", "S -2.18 -3.10 1.57", "W 4.26 0.54 -0.01", "W 2.63 -2.19 0.00", "W 2.60 3.43 -0.01", "W -2.26 0.58 0.00", "W -0.57 3.42 -0.01", "W -0.59 -2.24 0.01", "S -2.14 2.43 1.54", "S 1.04 -3.08 1.56"], "next_states_found": [{"higher_by_eV": {"HSE06": 0.05}, "net_spin_μB": 2, "structure": "One Sc lies 0.07 Å sideways from a site of W, with 6 S at 2.46, 2.49 (×2) and 2.51 (×3) Å and 6 W at 3.17, 3.19, 3.21, 3.27, 3.30 and 3.35 Å. One H lies 1.21 Å beyond the sheet's outer plane of atoms, leaning from its nearest atom, with 1 S at 1.35 Å. The Sc and the H are 3.74 Å apart."}, {"higher_by_eV": {"HSE06": 0.14}, "net_spin_μB": 0, "structure": "One Sc lies 0.07 Å along the normal and 0.07 Å sideways from a site of W, with 1 H at 2.19 Å, 6 S at 2.40, 2.50 (×2), 2.54 (×2) and 2.71 Å and 6 W at 3.16 (×2), 3.22 (×2) and 3.31 (×2) Å. One H lies 2.01 Å along the normal and 0.74 Å sideways from a site of W, with 1 S at 1.37 Å and 1 Sc at 2.19 Å. The Sc and the H are 2.19 Å apart."}]}, {"charge": -1, "method": "HSE06", "net_spin_μB": 1, "structure": "One Sc lies on a site of W, with 6 S at 2.46, 2.48 (×2) and 2.50 (×3) Å and 6 W at 3.21 (×4) and 3.27 (×2) Å. One H lies 1.17 Å beyond the sheet's outer plane of atoms, leaning from its nearest atom, with 1 S at 1.35 Å. The Sc and the H are 3.80 Å apart.", "largest_moments_μB": ["W 0.26", "W 0.26", "Sc 0.10", "W 0.06", "W 0.06"], "Bader_charges_e": ["Sc +1.69", "H +0.05"], "one_electron_levels_in_the_gap_eV": {"HSE06": ["0.23: up, filled, 62% on W, 33% on S, 5% on Sc", "0.30: up, filled, 62% on W, 33% on S, 5% on Sc", "0.47: up, filled, 47% on W, 42% on S, 10% on Sc", "0.38 (×2): down, filled, 58% on W, 34% on S, 6% on Sc", "1.19: down, empty, 51% on W, 39% on S, 10% on Sc"], "r²SCAN+rVV10 with spin–orbit coupling": ["0.08: filled", "0.23: filled", "0.30 (×2): filled", "0.61: empty"]}, "charge_correction_eV": 0.76, "nearest_atoms": ["Sc 1.12 0.65 -0.04", "H -1.12 -0.65 2.74", "S -0.57 -0.33 1.55", "S -0.57 -0.33 -1.53", "S 1.10 2.59 -1.58", "S 2.79 -0.34 -1.58", "S 1.10 2.57 1.56", "S 2.78 -0.33 1.56", "S -2.10 -3.05 1.57", "S -3.69 -0.29 1.57", "W -0.52 -2.18 0.01", "W -2.15 0.64 0.01", "W 4.33 0.58 -0.01", "W 2.67 3.46 -0.01", "W -0.51 3.42 0.00", "W 2.70 -2.15 0.00", "S 1.11 -3.03 1.56", "S -2.07 2.48 1.56"], "next_states_found": [{"higher_by_eV": {"HSE06": 0.03}, "net_spin_μB": 1, "structure": "One Sc lies 0.06 Å along the normal from a site of W, with 1 H at 2.11 Å, 6 S at 2.43, 2.49 (×2), 2.53 (×2) and 2.69 Å and 6 W at 3.19 (×2), 3.21 (×2) and 3.25 (×2) Å. One H lies 1.94 Å along the normal and 0.68 Å sideways from a site of W, with 1 S at 1.39 Å and 1 Sc at 2.11 Å. The Sc and the H are 2.11 Å apart."}]}, {"charge": -2, "method": "HSE06", "net_spin_μB": 0, "structure": "One Sc lies 0.06 Å along the normal from a site of W, with 1 H at 2.05 Å, 6 S at 2.47 (×3), 2.51 (×2) and 2.68 Å and 6 W at 3.19 (×2), 3.21 (×2) and 3.23 (×2) Å. One H lies 1.89 Å along the normal and 0.62 Å sideways from a site of W, with 1 S at 1.42 Å and 1 Sc at 2.05 Å. The Sc and the H are 2.05 Å apart.", "Bader_charges_e": ["Sc +1.67", "H +0.05"], "one_electron_levels_in_the_gap_eV": {"HSE06": ["0.38: filled, 57% on W, 36% on S, 6% on Sc", "0.53: filled, 58% on W, 35% on S, 7% on Sc", "0.67: filled, 50% on W, 39% on S, 8% on Sc"], "r²SCAN+rVV10 with spin–orbit coupling": ["0.17 (×2): filled", "0.37 (×2): filled", "0.50 (×2): filled"]}, "charge_correction_eV": 3.18, "nearest_atoms": ["Sc 0.27 0.16 -0.05", "H -0.27 -0.16 1.90", "S -1.49 -0.86 1.69", "S 0.26 2.07 1.58", "S 1.92 -0.81 1.58", "S -1.41 -0.82 -1.56", "S 0.25 2.08 -1.60", "S 1.93 -0.82 -1.60", "W 3.46 0.14 -0.01", "W 1.85 2.93 -0.01", "W -1.34 2.93 0.00", "W 1.87 -2.63 0.00", "W -2.95 0.16 0.02", "W -1.34 -2.64 0.02", "S -2.91 2.00 1.56", "S 0.28 -3.52 1.56"], "next_states_found": [{"higher_by_eV": {"HSE06": 0.03}, "net_spin_μB": 0, "structure": "One Sc lies 0.07 Å sideways from a site of W, with 6 S at 2.48 (×4) and 2.50 (×2) Å and 6 W at 3.15 (×2), 3.21 (×2) and 3.30 (×2) Å. One H lies 1.15 Å beyond the sheet's outer plane of atoms, leaning from its nearest atom, with 1 S at 1.35 Å. The Sc and the H are 3.77 Å apart."}]}], "lowest_neutral_shapes_of_the_search": [{"method": "r²SCAN+rVV10, roughly, in the small cell", "above_the_lowest_eV": 0.0, "net_spin_μB": 0, "structure": "One Sc lies 0.07 Å sideways from a site of W, with 6 S at 2.48 (×4), 2.49 and 2.54 Å and 6 W at 3.17 (×2), 3.23 (×2) and 3.34 (×2) Å. One H lies 1.22 Å beyond the sheet's outer plane of atoms, leaning from its nearest atom, with 1 S at 1.35 Å. The Sc and the H are 3.74 Å apart."}, {"method": "r²SCAN+rVV10, roughly, in the small cell", "above_the_lowest_eV": 0.06, "net_spin_μB": 0, "structure": "One Sc lies 0.07 Å along the normal and 0.07 Å sideways from a site of W, with 1 H at 2.18 Å, 6 S at 2.40, 2.48, 2.50, 2.53, 2.55 and 2.71 Å and 6 W at 3.16, 3.18, 3.21, 3.23 and 3.29 (×2) Å. One H lies 1.99 Å along the normal and 0.74 Å sideways from a site of W, with 1 S at 1.37 Å and 1 Sc at 2.18 Å. The Sc and the H are 2.18 Å apart."}], "the_same_neutral_atoms_as_another_defect": {"lower_by_eV": {"HSE06": 0.41, "r²SCAN+rVV10": 0.44}, "method": "HSE06", "net_spin_μB": 0, "structure": "One Sc lies on a site of W, with 1 H at 1.94 Å, 6 S at 2.50 (×2) and 2.52 (×4) Å and 6 W at 3.24 Å. One H lies in the sheet's middle plane, in a hollow, with 2 W at 1.83 Å and 1 Sc at 1.94 Å. The Sc and the H are 1.93 Å apart."}, "run_times": ["r²SCAN+rVV10 single point in our DFT code (48 atoms): 13 s on 4 vCPUs (AMD EPYC).", "r²SCAN+rVV10 rough relaxations of the search, up to eight in turn, in our DFT code, 16 runs (49 atoms): 54 to 1,462 s each on 4 vCPUs (AMD EPYC 9755).", "relaxations with a learned potential, and not DFT (49 atoms): 9 s on one shared H100.", "r²SCAN+rVV10 single point in our DFT code, 7 runs (108 to 109 atoms): 25 to 305 s each on 16 vCPUs (AMD EPYC, AMD EPYC 9755).", "r²SCAN+rVV10 relaxation in our DFT code, 14 runs (109 atoms): 85 to 264 s each on 16 vCPUs (AMD EPYC 9755, Intel Xeon 6975P-C).", "HSE06 single point in our DFT code (108 atoms): 15 s on one H200.", "HSE06 relaxation in our DFT code, 14 runs (109 atoms): 14 to 32 s each on one H100.", "r²SCAN+rVV10 search for a lower electronic state in our DFT code, 9 runs (109 atoms): 387 to 1,943 s each on 16 vCPUs (AMD EPYC 9755, Intel Xeon 6975P-C).", "HSE06 search for a lower electronic state in our DFT code, 8 runs (109 atoms): 41 to 198 s each on one H100.", "screened hybrid single point in our DFT code (108 atoms): 26 s on one H100.", "screened hybrid single point with a search for a lower electronic state in our DFT code, 5 runs (109 atoms): 52 to 131 s each on one H100.", "rev-vdW-DF2 single point in our DFT code (108 atoms): 22 s on 16 vCPUs (AMD EPYC).", "rev-vdW-DF2 relaxation with a search for a lower electronic state in our DFT code, 5 runs (109 atoms): 126 to 504 s each on 16 vCPUs (AMD EPYC 9755, Intel Xeon 6975P-C).", "r²SCAN+rVV10 spin–orbit single point in our DFT code (108 atoms): 12 s on one H200.", "r²SCAN+rVV10 spin–orbit single point with a search for a lower electronic state in our DFT code, 5 runs (109 atoms): 20 to 52 s each on one H100."]}